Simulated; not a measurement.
{"material": "amorphous SiTiO₄ on Si", "family": "amorphous insulators on silicon, germanium and other cubic channels", "design": {"channel": "Si", "host": "Si", "guest": "Ti", "share": 0.5, "nitrogen": 0}, "what": "one periodic stack of amorphous SiTiO₄ and Si(001), with two interfaces", "formula": "Ti20O96Si108", "method": "A stack is periodic, with two abrupt interfaces on Si(001), and has no native oxide, interlayer, hydrogen or fixed charge. The insulator has just enough extra anions to take the electrons of the faces' cut bonds. The insulator was melted and quenched between the faces by the learned potential PET-MAD, with every mass set to 25 u, under restraints that keep the channel whole, its back bonds free of anions, the anions apart and the film unpolarised. Then r²SCAN relaxed it for up to about eight steps at one k-point, with the channel's inner planes held, and lined up the two sides by the potentials at their atoms. The insulator's edges are medians over 6 cells of the glass alone, which PET-MAD quenched and r²SCAN relaxed. They are from PBE0 with 1/ε∞ of exact exchange, in one snapshot of PET-MAD's zero-point and 300 K vibrations. The channel's edges are HSE06's at r²SCAN's lattice, with the valence edge raised as spin–orbit coupling raises r²SCAN's. The code is our DFT code, but for the channel's lattice and spin–orbit shift and the glass's ε∞, which are VASP's.", "check_against_measurements": {"summary": "This method failed its check, against internal photoemission from one group on 12 channels and photoemission from seven groups on silicon. Between channels, a change in the insulator's conduction edge over the channel's valence edge was 0.68 eV off (root mean square), where 0.5 was allowed and predicting no change gives 0.70. A change of insulator was 0.69 eV off for electrons, against 0.64, and 0.87 for holes, against 0.92. Without silica, both were about twice as far off as predicting no change. Against internal photoemission, the conduction edges of insulators other than silica lay 0.5 eV too low on silicon, on average, and 0.5 eV too high on germanium. Barriers for holes were 0.7 eV too high on average, and Al₂O₃'s and HfO₂'s on silicon 0.9 to 2.3 eV too high. Nine of the alloy channels weren't compared, SiGe among them. The channel's gap, which the barrier for electrons subtracts, is unchecked, as are the density, the permittivity and the bonds.", "properties": {}}, "caveats": ["The potential feels no long-range field, and it sets where the ions near the interface end up, and so the interface's dipole. Melting eight pairs again in r²SCAN moved their mean barriers by up to 0.7 eV, and the standard errors leave that out.", "A stack has a gap if r²SCAN gives it over 0.3 eV at its one k-point. The others are averaged in, and the mean is unsound if they are the majority.", "By our own rule, a cell is partly crystallised if its cations' strongest Bragg peak is over half a perfect crystal's. Glassy ones have 0.15 to 0.4 of it, and some lie between.", "The hybrid's gaps of these glasses can miss those of real films by about 2 eV either way. Silica's is 9.9 eV against a measured 8.9 (Afanas'ev and Stesmans, 2000)."], "against_photoemission": "This very pair wasn't compared. In the check's Si₀.₆Hf₀.₄O₂ on Si, the insulator's conduction edge over the channel's valence edge is 0.28 eV above one group's measured value, and the barrier for holes is 1.22 eV above one group's measured value. In the check's SiO₂ on Si, the insulator's conduction edge over the channel's valence edge is 0.11 eV below the median of 3 series of measurements (whose values span 0.2 eV), and the barrier for holes is 1.13 eV above the median of 5 series of measurements (whose values span 0.5 eV). In the check's TiO₂ on Si, the barrier for holes is 1.13 eV above one group's measured value. This design may miss by another amount.", "this_stack": {"electron_barrier_ev": null, "hole_barrier_ev": null, "r2scan_gap_at_one_k_point_ev": 0.051}, "mean_of_all_stacks": {"electron_barrier_ev": null, "hole_barrier_ev": null, "percent_with_a_gap": 40.0}, "partly_crystallised": false, "strongest_bragg_peak_of_the_cations": 0.213, "mean_atom_of_the_channel_faces": {"bonds_to_insulator_anions": 2.0, "bonds_to_insulator_cations": 0.0, "bonds_along_the_face": 0.0, "share_with_under_four_bonds": 0.0}, "largest_force_left_ev_angstrom": 0.046, "quench_ps": 13.8, "structure_from_learned_potential": {"lattice_angstrom": [[10.88, 0.0, 0.0], [0.0, 10.88, 0.0], [0.0, 0.0, 32.722]], "sites_fractional": [["Si", 0.0137, 0.0327, 0.4178], ["Si", 0.2316, 0.2253, 0.4172], ["Si", 0.0224, 0.5153, 0.424], ["Si", 0.2192, 0.7363, 0.4166], ["Si", 0.53, 0.0152, 0.4204], ["Si", 0.7126, 0.2447, 0.4127], ["Si", 0.5117, 0.5252, 0.4059], ["Si", 0.7329, 0.7119, 0.4177], ["Si", 0.1278, 0.3779, 0.3774], ["Si", 0.3756, 0.114, 0.3776], ["Si", 0.1133, 0.8801, 0.376], ["Si", 0.3676, 0.6417, 0.372], ["Si", 0.6151, 0.3769, 0.3674], ["Si", 0.8723, 0.1386, 0.3765], ["Si", 0.6337, 0.8712, 0.3781], ["Si", 0.8814, 0.6148, 0.3765], ["Si", 0.0019, 0.2559, 0.3339], ["Si", 0.2483, 0.996, 0.3339], ["Si", 0.9951, 0.7493, 0.3337], ["Si", 0.2506, 0.5008, 0.3334], ["Si", 0.4904, 0.2424, 0.3317], ["Si", 0.7538, 0.0015, 0.3349], ["Si", 0.5035, 0.7585, 0.3329], ["Si", 0.7536, 0.5004, 0.3319], ["Si", 0.125, 0.125, 0.2909], ["Si", 0.375, 0.375, 0.2909], ["Si", 0.125, 0.625, 0.2909], ["Si", 0.375, 0.875, 0.2909], ["Si", 0.625, 0.125, 0.2909], ["Si", 0.875, 0.375, 0.2909], ["Si", 0.625, 0.625, 0.2909], ["Si", 0.875, 0.875, 0.2909], ["Si", 0.0, 0.0, 0.2494], ["Si", 0.25, 0.25, 0.2494], ["Si", 0.0, 0.5, 0.2494], ["Si", 0.25, 0.75, 0.2494], ["Si", 0.5, 0.0, 0.2494], ["Si", 0.75, 0.25, 0.2494], ["Si", 0.5, 0.5, 0.2494], ["Si", 0.75, 0.75, 0.2494], ["Si", 0.125, 0.375, 0.2078], ["Si", 0.375, 0.125, 0.2078], ["Si", 0.125, 0.875, 0.2078], ["Si", 0.375, 0.625, 0.2078], ["Si", 0.625, 0.375, 0.2078], ["Si", 0.875, 0.125, 0.2078], ["Si", 0.625, 0.875, 0.2078], ["Si", 0.875, 0.625, 0.2078], ["Si", 0.0, 0.25, 0.1662], ["Si", 0.25, 0.0, 0.1662], ["Si", 0.0, 0.75, 0.1662], ["Si", 0.25, 0.5, 0.1662], ["Si", 0.5, 0.25, 0.1662], ["Si", 0.75, 0.0, 0.1662], ["Si", 0.5, 0.75, 0.1662], ["Si", 0.75, 0.5, 0.1662], ["Si", 0.125, 0.125, 0.1247], ["Si", 0.375, 0.375, 0.1247], ["Si", 0.125, 0.625, 0.1247], ["Si", 0.375, 0.875, 0.1247], ["Si", 0.625, 0.125, 0.1247], ["Si", 0.875, 0.375, 0.1247], ["Si", 0.625, 0.625, 0.1247], ["Si", 0.875, 0.875, 0.1247], ["Si", 0.0032, 0.9977, 0.0813], ["Si", 0.255, 0.247, 0.0812], ["Si", 0.0059, 0.4964, 0.0848], ["Si", 0.243, 0.7568, 0.083], ["Si", 0.5015, 0.0001, 0.0822], ["Si", 0.7514, 0.2494, 0.085], ["Si", 0.5005, 0.4977, 0.0841], ["Si", 0.7525, 0.7504, 0.0831], ["Si", 0.1344, 0.3805, 0.0416], ["Si", 0.38, 0.1236, 0.0376], ["Si", 0.1214, 0.8759, 0.0351], ["Si", 0.3761, 0.6297, 0.0466], ["Si", 0.6243, 0.3695, 0.0438], ["Si", 0.8819, 0.1333, 0.0434], ["Si", 0.6343, 0.8789, 0.0411], ["Si", 0.881, 0.6211, 0.045], ["Si", 0.9893, 0.2781, 0.0022], ["Si", 0.2851, 0.9705, 0.9961], ["Si", 0.0068, 0.7199, 0.9974], ["Si", 0.2377, 0.5327, 0.0027], ["Si", 0.5269, 0.2338, 0.9976], ["Si", 0.7398, 0.0318, 0.0025], ["Si", 0.4919, 0.7593, 0.005], ["Si", 0.7747, 0.4733, 0.0075], ["O", 0.8009, 0.8498, 0.7078], ["O", 0.5168, 0.0495, 0.8584], ["O", 0.3663, 0.5387, 0.5789], ["Ti", 0.7705, 0.8237, 0.7617], ["Ti", 0.3293, 0.4633, 0.6268], ["O", 0.545, 0.686, 0.9658], ["O", 0.9546, 0.0563, 0.7459], ["O", 0.3999, 0.7172, 0.6879], ["O", 0.1954, 0.3571, 0.8216], ["O", 0.102, 0.6515, 0.8158], ["O", 0.1282, 0.9135, 0.5173], ["Si", 0.3882, 0.3741, 0.478], ["O", 0.7712, 0.7367, 0.4656], ["O", 0.434, 0.465, 0.4427], ["Ti", 0.6345, 0.8329, 0.5894], ["Ti", 0.0719, 0.102, 0.7161], ["Ti", 0.8303, 0.1182, 0.7915], ["O", 0.4344, 0.9927, 0.7845], ["Ti", 0.0269, 0.6159, 0.771], ["O", 0.5035, 0.7588, 0.6128], ["O", 0.8636, 0.8685, 0.8955], ["O", 0.843, 0.0424, 0.6614], ["O", 0.011, 0.4681, 0.6441], ["O", 0.1251, 0.1265, 0.4316], ["Ti", 0.9905, 0.4828, 0.5873], ["O", 0.2994, 0.2692, 0.4594], ["Si", 0.4595, 0.4057, 0.715], ["O", 0.5928, 0.9555, 0.6358], ["O", 0.597, 0.2666, 0.8884], ["O", 0.9685, 0.4597, 0.4636], ["Ti", 0.2382, 0.6468, 0.9247], ["O", 0.6985, 0.7084, 0.5577], ["O", 0.1252, 0.6269, 0.4297], ["O", 0.3929, 0.5237, 0.737], ["Ti", 0.9754, 0.9797, 0.5149], ["Ti", 0.0413, 0.5341, 0.8573], ["O", 0.6977, 0.0496, 0.9052], ["Ti", 0.2652, 0.8907, 0.9049], ["O", 0.445, 0.9481, 0.7104], ["O", 0.9777, 0.4683, 0.8005], ["O", 0.0759, 0.2237, 0.6659], ["Si", 0.828, 0.2226, 0.5606], ["O", 0.2619, 0.0029, 0.9484], ["O", 0.7278, 0.1538, 0.8334], ["Ti", 0.0346, 0.2334, 0.9032], ["O", 0.7171, 0.684, 0.91], ["O", 0.5111, 0.3143, 0.4978], ["Ti", 0.9809, 0.3613, 0.6902], ["O", 0.0722, 0.9659, 0.674], ["O", 0.3069, 0.5218, 0.9592], ["O", 0.6247, 0.1297, 0.4262], ["O", 0.3694, 0.7634, 0.7631], ["O", 0.4783, 0.3018, 0.9562], ["O", 0.3604, 0.754, 0.91], ["O", 0.6329, 0.1296, 0.9877], ["Si", 0.3341, 0.6601, 0.7291], ["O", 0.0069, 0.5069, 0.7191], ["O", 0.9215, 0.1185, 0.5422], ["O", 0.1835, 0.5505, 0.8853], ["Si", 0.9256, 0.7899, 0.5837], ["Si", 0.2408, 0.82, 0.5078], ["O", 0.1277, 0.6311, 0.9843], ["Ti", 0.0531, 0.3189, 0.7937], ["O", 0.8963, 0.8548, 0.5405], ["Si", 0.4969, 0.8851, 0.5081], ["O", 0.1374, 0.4875, 0.5639], ["O", 0.3049, 0.1384, 0.669], ["O", 0.6065, 0.3971, 0.7249], ["Si", 0.1995, 0.1944, 0.6381], ["O", 0.747, 0.2131, 0.7549], ["Si", 0.3954, 0.0397, 0.8306], ["O", 0.9487, 0.9863, 0.4604], ["O", 0.887, 0.7039, 0.7715], ["O", 0.3589, 0.8907, 0.5262], ["O", 0.227, 0.6861, 0.5295], ["O", 0.9965, 0.7332, 0.671], ["O", 0.5448, 0.4988, 0.9115], ["O", 0.2493, 0.3165, 0.617], ["Si", 0.2787, 0.2766, 0.8535], ["O", 0.3744, 0.3531, 0.8818], ["O", 0.5858, 0.927, 0.546], ["O", 0.7166, 0.5183, 0.9651], ["Si", 0.6342, 0.1327, 0.8705], ["Ti", 0.0878, 0.6051, 0.6792], ["Si", 0.8604, 0.7283, 0.9114], ["Ti", 0.3634, 0.1147, 0.7198], ["O", 0.6282, 0.1874, 0.6842], ["O", 0.4415, 0.4232, 0.6659], ["O", 0.306, 0.4581, 0.5076], ["O", 0.7987, 0.9509, 0.7934], ["O", 0.6202, 0.6116, 0.4257], ["O", 0.2288, 0.5705, 0.6508], ["O", 0.348, 0.1791, 0.8241], ["Ti", 0.8996, 0.8831, 0.6668], ["O", 0.1402, 0.7916, 0.9181], ["O", 0.2788, 0.8831, 0.6366], ["O", 0.5044, 0.9678, 0.467], ["O", 0.9699, 0.1956, 0.8146], ["O", 0.7454, 0.1698, 0.5984], ["O", 0.0507, 0.279, 0.738], ["Si", 0.6574, 0.3518, 0.4966], ["O", 0.9042, 0.3459, 0.5749], ["O", 0.1817, 0.6535, 0.7289], ["O", 0.4033, 0.2746, 0.7315], ["O", 0.1633, 0.0794, 0.6087], ["Si", 0.4661, 0.8748, 0.7552], ["Si", 0.2608, 0.5473, 0.5433], ["Ti", 0.673, 0.662, 0.5051], ["O", 0.6668, 0.4963, 0.5075], ["O", 0.5281, 0.7421, 0.4974], ["Si", 0.6984, 0.2827, 0.7148], ["O", 0.8215, 0.333, 0.6909], ["O", 0.815, 0.8298, 0.6164], ["O", 0.9169, 0.7281, 0.9579], ["Si", 0.833, 0.0004, 0.9157], ["O", 0.8794, 0.3759, 0.9929], ["O", 0.7253, 0.3276, 0.4534], ["Si", 0.6265, 0.5978, 0.9366], ["Ti", 0.4332, 0.846, 0.6544], ["O", 0.2962, 0.9549, 0.8535], ["O", 0.6008, 0.8173, 0.7614], ["O", 0.942, 0.6433, 0.5817], ["Si", 0.1446, 0.9443, 0.6296], ["O", 0.9361, 0.6355, 0.8824], ["O", 0.2199, 0.0819, 0.7432], ["O", 0.0455, 0.8637, 0.6037], ["O", 0.3869, 0.8594, 0.9923], ["O", 0.0503, 0.2417, 0.9591], ["Si", 0.4975, 0.3564, 0.9097], ["O", 0.9338, 0.0989, 0.9012], ["O", 0.996, 0.3793, 0.8807], ["Ti", 0.6956, 0.0908, 0.6438], ["O", 0.1868, 0.2025, 0.8839], ["O", 0.7259, 0.2637, 0.5283], ["O", 0.2641, 0.8016, 0.4591], ["O", 0.825, 0.981, 0.9652]]}, "structure_after_r2scan": {"lattice_angstrom": [[10.88, 0.0, 0.0], [0.0, 10.88, 0.0], [0.0, 0.0, 32.722]], "sites_fractional": [["Si", 0.0137, 0.0308, 0.4157], ["Si", 0.2314, 0.2218, 0.4162], ["Si", 0.0216, 0.5127, 0.4219], ["Si", 0.2179, 0.7331, 0.415], ["Si", 0.5298, 0.0151, 0.4188], ["Si", 0.7124, 0.2446, 0.4118], ["Si", 0.5111, 0.5236, 0.4052], ["Si", 0.7314, 0.7114, 0.4165], ["Si", 0.1294, 0.3755, 0.3769], ["Si", 0.3751, 0.1126, 0.3767], ["Si", 0.1132, 0.8779, 0.3751], ["Si", 0.3675, 0.6403, 0.3717], ["Si", 0.6151, 0.3765, 0.367], ["Si", 0.8721, 0.1394, 0.376], ["Si", 0.6331, 0.8708, 0.3774], ["Si", 0.8805, 0.6149, 0.3759], ["Si", 0.0026, 0.2555, 0.3334], ["Si", 0.2477, 0.9952, 0.3333], ["Si", 0.9945, 0.748, 0.3331], ["Si", 0.2504, 0.4996, 0.333], ["Si", 0.4905, 0.242, 0.3314], ["Si", 0.7536, 0.0017, 0.3345], ["Si", 0.5031, 0.7571, 0.3325], ["Si", 0.7531, 0.5004, 0.3315], ["Si", 0.125, 0.125, 0.2909], ["Si", 0.375, 0.375, 0.2909], ["Si", 0.125, 0.625, 0.2909], ["Si", 0.375, 0.875, 0.2909], ["Si", 0.625, 0.125, 0.2909], ["Si", 0.875, 0.375, 0.2909], ["Si", 0.625, 0.625, 0.2909], ["Si", 0.875, 0.875, 0.2909], ["Si", 0.0, 0.0, 0.2494], ["Si", 0.25, 0.25, 0.2494], ["Si", 0.0, 0.5, 0.2494], ["Si", 0.25, 0.75, 0.2494], ["Si", 0.5, 0.0, 0.2494], ["Si", 0.75, 0.25, 0.2494], ["Si", 0.5, 0.5, 0.2494], ["Si", 0.75, 0.75, 0.2494], ["Si", 0.125, 0.375, 0.2078], ["Si", 0.375, 0.125, 0.2078], ["Si", 0.125, 0.875, 0.2078], ["Si", 0.375, 0.625, 0.2078], ["Si", 0.625, 0.375, 0.2078], ["Si", 0.875, 0.125, 0.2078], ["Si", 0.625, 0.875, 0.2078], ["Si", 0.875, 0.625, 0.2078], ["Si", 0.0, 0.25, 0.1662], ["Si", 0.25, 0.0, 0.1662], ["Si", 0.0, 0.75, 0.1662], ["Si", 0.25, 0.5, 0.1662], ["Si", 0.5, 0.25, 0.1662], ["Si", 0.75, 0.0, 0.1662], ["Si", 0.5, 0.75, 0.1662], ["Si", 0.75, 0.5, 0.1662], ["Si", 0.125, 0.125, 0.1247], ["Si", 0.375, 0.375, 0.1247], ["Si", 0.125, 0.625, 0.1247], ["Si", 0.375, 0.875, 0.1247], ["Si", 0.625, 0.125, 0.1247], ["Si", 0.875, 0.375, 0.1247], ["Si", 0.625, 0.625, 0.1247], ["Si", 0.875, 0.875, 0.1247], ["Si", 0.0026, 0.9975, 0.0813], ["Si", 0.2551, 0.2464, 0.0811], ["Si", 0.0048, 0.497, 0.0848], ["Si", 0.2429, 0.7555, 0.0828], ["Si", 0.5013, 0.9996, 0.0816], ["Si", 0.7504, 0.2493, 0.0847], ["Si", 0.5002, 0.4973, 0.0839], ["Si", 0.7519, 0.7504, 0.083], ["Si", 0.132, 0.3786, 0.0415], ["Si", 0.3776, 0.1214, 0.0363], ["Si", 0.1188, 0.8733, 0.0348], ["Si", 0.3743, 0.6275, 0.046], ["Si", 0.6216, 0.3677, 0.043], ["Si", 0.8791, 0.1303, 0.0431], ["Si", 0.6326, 0.8765, 0.0401], ["Si", 0.8773, 0.6186, 0.0445], ["Si", 0.9854, 0.276, 0.0029], ["Si", 0.2819, 0.9656, 0.9956], ["Si", 0.0042, 0.717, 0.9974], ["Si", 0.2347, 0.5306, 0.0027], ["Si", 0.5266, 0.2298, 0.9969], ["Si", 0.7377, 0.0298, 0.0017], ["Si", 0.4888, 0.7569, 0.0043], ["Si", 0.7729, 0.4698, 0.0069], ["O", 0.7974, 0.8389, 0.7071], ["O", 0.5097, 0.0462, 0.8582], ["O", 0.3653, 0.5367, 0.578], ["Ti", 0.7638, 0.8146, 0.7609], ["Ti", 0.3246, 0.4601, 0.6254], ["O", 0.5393, 0.6815, 0.9649], ["O", 0.9474, 0.0503, 0.7422], ["O", 0.395, 0.7169, 0.6858], ["O", 0.1891, 0.3515, 0.8211], ["O", 0.0975, 0.639, 0.8148], ["O", 0.1259, 0.9083, 0.5145], ["Si", 0.3873, 0.372, 0.4772], ["O", 0.771, 0.7366, 0.4644], ["O", 0.4346, 0.4627, 0.4422], ["Ti", 0.6329, 0.8317, 0.5879], ["Ti", 0.0657, 0.1016, 0.7141], ["Ti", 0.8208, 0.1121, 0.7882], ["O", 0.4286, 0.9898, 0.7842], ["Ti", 0.0182, 0.6071, 0.7704], ["O", 0.5001, 0.7585, 0.611], ["O", 0.8615, 0.8626, 0.8942], ["O", 0.8344, 0.0389, 0.6633], ["O", 0.0078, 0.467, 0.6425], ["O", 0.1249, 0.1234, 0.4307], ["Ti", 0.9884, 0.4823, 0.5861], ["O", 0.2999, 0.2665, 0.4583], ["Si", 0.4536, 0.4041, 0.7134], ["O", 0.5888, 0.9537, 0.6349], ["O", 0.595, 0.2634, 0.8864], ["O", 0.9656, 0.4579, 0.4613], ["Ti", 0.2299, 0.6395, 0.9245], ["O", 0.696, 0.7085, 0.5565], ["O", 0.125, 0.6238, 0.4285], ["O", 0.3884, 0.5234, 0.735], ["Ti", 0.974, 0.9762, 0.512], ["Ti", 0.0346, 0.5253, 0.857], ["O", 0.6991, 0.0462, 0.9016], ["Ti", 0.258, 0.8835, 0.9042], ["O", 0.4401, 0.9486, 0.7094], ["O", 0.9683, 0.4592, 0.7992], ["O", 0.0719, 0.2215, 0.6642], ["Si", 0.8311, 0.2196, 0.5586], ["O", 0.2537, 0.9949, 0.9474], ["O", 0.7146, 0.1478, 0.8289], ["Ti", 0.0315, 0.2283, 0.9043], ["O", 0.7124, 0.6815, 0.9097], ["O", 0.5093, 0.3133, 0.4979], ["Ti", 0.9765, 0.3587, 0.689], ["O", 0.0671, 0.9639, 0.6712], ["O", 0.3002, 0.5158, 0.9584], ["O", 0.6247, 0.1291, 0.4248], ["O", 0.3631, 0.7631, 0.7612], ["O", 0.477, 0.296, 0.9548], ["O", 0.352, 0.7466, 0.9097], ["O", 0.6331, 0.1278, 0.985], ["Si", 0.3291, 0.6596, 0.7271], ["O", 0.0061, 0.5033, 0.7187], ["O", 0.9234, 0.1188, 0.538], ["O", 0.1758, 0.5412, 0.885], ["Si", 0.9236, 0.7899, 0.5819], ["Si", 0.2412, 0.8175, 0.5058], ["O", 0.1254, 0.6294, 0.9831], ["Ti", 0.0462, 0.3115, 0.7934], ["O", 0.8923, 0.8543, 0.5387], ["Si", 0.4959, 0.8853, 0.5064], ["O", 0.1363, 0.4894, 0.5634], ["O", 0.2991, 0.1362, 0.6674], ["O", 0.6003, 0.3944, 0.7235], ["Si", 0.1948, 0.1921, 0.6362], ["O", 0.7398, 0.2041, 0.75], ["Si", 0.3885, 0.0351, 0.8304], ["O", 0.9458, 0.9813, 0.4577], ["O", 0.8767, 0.6927, 0.7717], ["O", 0.3578, 0.8901, 0.5243], ["O", 0.2288, 0.6844, 0.528], ["O", 0.992, 0.7311, 0.6683], ["O", 0.543, 0.4943, 0.9103], ["O", 0.2438, 0.3139, 0.6147], ["Si", 0.2738, 0.2724, 0.8533], ["O", 0.3724, 0.3483, 0.8804], ["O", 0.5842, 0.9268, 0.5448], ["O", 0.7142, 0.515, 0.9644], ["Si", 0.6292, 0.1291, 0.8685], ["Ti", 0.0828, 0.6018, 0.6781], ["Si", 0.8565, 0.7233, 0.9112], ["Ti", 0.3564, 0.1128, 0.7186], ["O", 0.6222, 0.1918, 0.6791], ["O", 0.4372, 0.42, 0.6642], ["O", 0.3036, 0.4551, 0.5068], ["O", 0.7964, 0.9434, 0.791], ["O", 0.6199, 0.6102, 0.4249], ["O", 0.2251, 0.5658, 0.6503], ["O", 0.3395, 0.1736, 0.8233], ["Ti", 0.896, 0.88, 0.6668], ["O", 0.1326, 0.7839, 0.9158], ["O", 0.2766, 0.8833, 0.6344], ["O", 0.5037, 0.9694, 0.4657], ["O", 0.9588, 0.1868, 0.8115], ["O", 0.7542, 0.1577, 0.5962], ["O", 0.0455, 0.2753, 0.7372], ["Si", 0.6554, 0.3511, 0.4963], ["O", 0.907, 0.3416, 0.574], ["O", 0.1777, 0.6523, 0.727], ["O", 0.395, 0.2738, 0.7296], ["O", 0.159, 0.0776, 0.6066], ["Si", 0.4599, 0.8746, 0.754], ["Si", 0.2606, 0.546, 0.5422], ["Ti", 0.6724, 0.6619, 0.5033], ["O", 0.6647, 0.4961, 0.5069], ["O", 0.5281, 0.7429, 0.4952], ["Si", 0.6923, 0.282, 0.7115], ["O", 0.8148, 0.3364, 0.6886], ["O", 0.8143, 0.8323, 0.6149], ["O", 0.9153, 0.7236, 0.9572], ["Si", 0.8319, 0.9952, 0.9143], ["O", 0.8774, 0.3736, 0.991], ["O", 0.7224, 0.3256, 0.4532], ["Si", 0.6227, 0.5938, 0.9364], ["Ti", 0.4307, 0.8454, 0.6525], ["O", 0.2901, 0.947, 0.8522], ["O", 0.5943, 0.8154, 0.759], ["O", 0.938, 0.6426, 0.5804], ["Si", 0.1412, 0.9422, 0.6273], ["O", 0.9293, 0.6275, 0.8819], ["O", 0.2135, 0.0784, 0.7415], ["O", 0.0475, 0.8594, 0.6003], ["O", 0.3859, 0.8571, 0.9899], ["O", 0.0467, 0.237, 0.9595], ["Si", 0.4955, 0.3522, 0.9088], ["O", 0.9346, 0.0922, 0.8995], ["O", 0.9892, 0.3685, 0.8781], ["Ti", 0.693, 0.0875, 0.6418], ["O", 0.1833, 0.1986, 0.8841], ["O", 0.724, 0.2652, 0.5287], ["O", 0.2657, 0.7979, 0.4574], ["O", 0.8208, 0.9783, 0.9636]]}, "definitions": "The barrier for holes is the channel's valence edge less the insulator's, and that for electrons is the insulator's conduction edge less the channel's. By our own rule, the glass's valence edge passes over one filled level for every 20 anions, which in oxides usually puts it 0.2 to 0.7 eV under the highest, and with nitrogen can put it further. Its conduction edge passes over up to as many empty levels that are spread over fewer than ten atoms.", "notes_on_the_results": {"why_null": "Most of this design's stacks have no gap, so charge can cross their interfaces and pin the line-up. The mean barriers are left null, as are those of each stack with no gap."}, "run_times": ["r²SCAN and HSE06 on the channel's crystal in our DFT code (8 atoms): 26 s on 16 vCPUs (Intel Xeon).", "melt, quench and vibrations of the glass with PET-MAD, 6 runs (108 atoms): 1,523 to 1,794 s each on 4 vCPUs (AMD EPYC).", "r²SCAN relaxation of the glass in our DFT code, 6 runs (108 atoms): 120 to 545 s each on 16 vCPUs (AMD EPYC, Intel Xeon).", "levels of the glass in our DFT code, once with HSE06 and twice with dielectric-dependent PBE0, 6 runs (108 atoms): 301 to 599 s each on 16 vCPUs (AMD EPYC, Intel Xeon).", "melt and quench of the insulator on the channel with PET-MAD, 10 runs (224 atoms): 562 to 3,390 s each on 16 vCPUs (AMD EPYC, Intel Xeon).", "r²SCAN relaxation of the stack in our DFT code, 10 runs (224 atoms): 168 to 427 s each on 16 vCPUs (AMD EPYC, Intel Xeon)."]}